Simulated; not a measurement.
{"property": "XPS core-level shifts at a defect", "host": "4H-SiC", "formula": "SiC", "space_group": "P6_3mc", "defect": "Mg on a site of Si next to an interstitial H", "symbol": "Mg_Si–H_i(-1)", "charge": -1, "series": ["Core-level shifts of Mg in 4H-SiC", "Core-level shifts of the host's atoms around a guest on a site of Si next to an interstitial H in 4H-SiC"], "method": "Every value is calculated by DFT, and not measured, in the plane-wave PAW program VASP 6.6.1. The cell has 160 sites, on a lattice from r²SCAN in our DFT code, with one mean-value k-point, a cutoff of 410 eV and the PAW files C, H, Mg_GW and Si_GW. The start is the lowest state of this charge in an earlier search of many sites, shapes and spins, in r²SCAN and HSE06. Its relaxation is in the meta-GGA r²SCAN, as a closed shell. That state's bonds, charges and core levels are used to choose at most three atoms, within 5.5 Å of the defect. On that structure, r²SCAN, the screened hybrid HSE06 and the GGA PBEsol give each one's binding energy as the difference of two total energies (ΔSCF), without and with a whole core hole. Its electron leaves the cell, the valence electrons relax, and the atoms and the other core electrons are held. The hole has no spin, and there is no spin–orbit coupling. Such an energy holds a constant of the PAW file, so only its shift is given, from a reference in the same supercell. Our own code aligns each cell with the perfect one by its far atoms' core levels, and takes out the potential of a charged defect's images, as Kumagai and Oba's point charges (Phys. Rev. B 89, 195205) in the crystal's calculated static permittivity. Bader charges are from critic2, with the smooth valence density summed in the whole density's basins, so they can differ from all-electron ones. The warm-ups start from neutral atoms' density, which in a charged cell draws a harmless warning from VASP's mixer (BRMIX).", "definitions": "A positive shift is to a higher binding energy. It's that between two peaks of one sample, with one Fermi level, in the limit of few defects. A defect that moves the Fermi level also moves all the peaks together, which isn't counted. A charged defect's own potential is counted, with no screening by free carriers or by a nearby defect of the other sign. The initial-state part is from the Kohn–Sham core level in the ground state, and the screening part is the rest, which is negative where the electrons screen the hole better than at the reference. The final state is the one that an SCF with a closed shell reached, and there are no satellites, widths or intensities. Few atoms lie beside a dilute defect, so a shift doesn't show that its peak could be seen. A small v is a vacancy.", "lab_check": "This method missed its lab check, whose mark was a mean miss of 25%. On 36 shifts of a host's atom with one or two known bonds changed, r²SCAN's mean miss was 0.63 eV, or 56% of the measured shifts' mean size (59% in HSE06 and 52% in PBEsol). Of the 34 that were measured at 0.3 eV or more, it gave 33 the right sign and 1 almost no shift, but it gave the smaller shift of Si–H in silicon the wrong sign. All are lines of O, C, Si, Ge or As, so no metal's line was checked, and none was measured at a lone defect in a bulk crystal. They are of the same bond at a surface, at an interface or in a film, where its strain, screening and charge differ. Our shift was too large in 13 of the 14 where our defect was charged (mostly O–H), and too small in 15 of the 22 where it was neutral. On 6 shifts between two forms of a guest, mostly in heavily doped or implanted samples, r²SCAN's mean miss was 2.55 eV (89%), with every sign right. Most of that miss is from two shifts in SiO₂ between forms of opposite charge, which it made about 2.5 times too large.", "known_error": "In our tests in r²SCAN, a cell about twice as large moved 35 shifts at 16 charged defects by a mean 0.02 eV (1.5% of their mean size) and at most 0.08, and 12 shifts at 6 neutral ones by a mean 0.04 eV (6%) and at most 0.15, at a deep defect in silicon. A cutoff of 600 eV with harder PAW files for the light elements moved 20 shifts by a mean 0.01 eV (0.7%). Like atoms' core levels in the perfect cells differ by up to 0.04 eV, and mostly by under 0.01, so a shift of under 0.1 eV means little. Searching 61 defects again, with three times the random moves, found a lower state at 7 of their 183 stable charges (4%).", "notes": ["H has no core level.", "In our test on one pair of gas molecules, the frozen core of this PAW file for Mg made the Mg 2p shift 13% larger than all-electron ΔSCF's in PySCF."], "lines": [{"line": "Mg 2p", "atom": "Mg1", "which": "the defect's own Mg", "neighbours_in_r²SCAN": "1 H at 1.73 Å and 4 C at 2.00 to 2.55 Å", "Bader_charge_in_r²SCAN_e": 1.56, "against": "the line of Mg_Si(-2) in the same crystal", "shift_eV": {"r²SCAN": 1.08, "HSE06": 1.11, "PBEsol": 1.03}, "agreement_between_methods": "The three methods agree on the sign. They span 0.08 eV, or 7% of their mean size.", "parts_in_r²SCAN_eV": {"initial_state": 1.07, "screening": 0.01}, "alignment_and_images_included_in_r²SCAN_eV": 0.35, "reference_sites_in_r²SCAN": [{"neighbours": "4 C at 2.08 to 2.10 Å", "Bader_charge_e": 1.56}]}, {"line": "C 1s", "atom": "C3", "which": "a C that is bonded to H, and is on or near a site of its own, 1.1 Å from the nearest part of the defect", "neighbours_in_r²SCAN": "1 H at 1.09 Å, 3 Si at 1.87 to 1.88 Å and 1 Mg at 2.55 Å", "Bader_charge_in_r²SCAN_e": -2.04, "against": "the line of C on the same kind of site in the perfect crystal", "shift_eV": {"r²SCAN": 0.07, "HSE06": 0.03, "PBEsol": -0.01}, "shift_from_the_mean_line_of_all_its_sites_eV": {"r²SCAN": 0.1, "HSE06": 0.06, "PBEsol": 0.02}, "agreement_between_methods": "The three methods agree that it's within 0.1 eV of zero. They span 0.08 eV.", "parts_in_r²SCAN_eV": {"initial_state": -0.09, "screening": 0.16}, "alignment_and_images_included_in_r²SCAN_eV": -0.35, "reference_sites_in_r²SCAN": [{"share": 0.5, "neighbours": "4 Si at 1.88 to 1.90 Å", "Bader_charge_e": -2.73, "shift_from_the_mean_eV": -0.03}, {"is_this_atom's": true, "share": 0.5, "neighbours": "4 Si at 1.89 Å", "Bader_charge_e": -2.73, "shift_from_the_mean_eV": 0.03}]}, {"line": "C 1s", "atom": "C5", "which": "of the C at and around the defect, the one with the largest initial-state shift, which is on or near a site of its own, 2.0 Å from the nearest part of the defect", "neighbours_in_r²SCAN": "3 Si at 1.80 to 1.83 Å and 1 Mg at 2.00 Å", "Bader_charge_in_r²SCAN_e": -2.77, "against": "the line of C on the same kind of site in the perfect crystal", "shift_eV": {"r²SCAN": -1.59, "HSE06": -1.61, "PBEsol": -1.51}, "shift_from_the_mean_line_of_all_its_sites_eV": {"r²SCAN": -1.61, "HSE06": -1.63, "PBEsol": -1.54}, "agreement_between_methods": "The three methods agree on the sign. They span 0.10 eV, or 6% of their mean size.", "parts_in_r²SCAN_eV": {"initial_state": -1.6, "screening": 0.01}, "alignment_and_images_included_in_r²SCAN_eV": -0.35, "reference_sites_in_r²SCAN": [{"is_this_atom's": true, "share": 0.5, "neighbours": "4 Si at 1.88 to 1.90 Å", "Bader_charge_e": -2.73, "shift_from_the_mean_eV": -0.03}, {"share": 0.5, "neighbours": "4 Si at 1.89 Å", "Bader_charge_e": -2.73, "shift_from_the_mean_eV": 0.03}]}], "structure_in_r²SCAN": {"shape": "One Mg lies 0.47 Å from a 4-fold site of Si, with 1 H at 1.73 Å and 4 C at 2.00 to 2.55 Å. One H lies between the sites, with 1 C at 1.09 Å. Those two atoms are 1.73 Å apart. The site of Si that holds Mg is of kind 1 of 2, which has 4 C at 1.88 to 1.89 Å in the perfect crystal.", "largest_force_eV_per_Å": 0.02, "triplet_above_the_closed_shell_at_this_structure_and_k_point_eV": 2.7, "nearest_and_most_shifted_atoms": {"columns": "atom, x, y and z (Å from the defect's middle), Bader charge (e), and initial-state shift (eV; C 1s, Mg 2p and Si 2p) from its own site in the perfect crystal, or for one of the defect's own atoms from its reference", "rows": ["Mg1 -0.286 -0.172 -0.797 +1.56 +1.07", "H2 0.286 0.172 0.797 -0.13 –", "C3 -0.164 -0.098 1.747 -2.04 -0.09", "C4 -0.219 -2.157 -1.052 -2.77 -1.60", "C5 -1.972 0.878 -1.051 -2.77 -1.60", "C6 1.486 0.852 -1.018 -2.74 -1.43", "Si7 -0.213 1.700 2.257 +2.74 -0.31", "Si8 1.369 -1.038 2.257 +2.74 -0.31", "C9 -0.222 -0.133 -3.441 -2.74 -0.19", "C10 1.324 2.540 1.560 -2.73 -0.26", "C11 2.867 -0.129 1.562 -2.73 -0.26", "Si12 -1.755 -1.017 2.154 +2.73 -0.15", "Si13 -0.215 -1.975 -2.867 +2.73 -0.58", "Si14 -1.813 0.792 -2.867 +2.73 -0.58", "Si15 1.364 0.782 -2.848 +2.73 -0.53", "Si16 1.338 2.533 -0.349 +2.75 -0.57", "Si17 -1.748 -2.827 -0.366 +2.76 -0.62", "Si18 -3.319 -0.109 -0.367 +2.76 -0.62", "Si19 1.313 -2.812 -0.353 +2.75 -0.61", "Si20 -1.775 2.533 -0.354 +2.76 -0.62"]}, "references": {"Mg_Si(-2)": "One Mg lies on a 4-fold site of Si, with 4 C at 2.08 to 2.10 Å. The site of Si that holds Mg is of kind 1 of 2, which has 4 C at 1.88 to 1.89 Å in the perfect crystal."}, "primitive_cell_Å": ["3.0779 0.0000 0.0000", "-1.5390 2.6655 0.0000", "0.0000 0.0000 10.0772"], "supercell_matrix": [[0, 4, 0], [2, -1, -1], [-5, -2, 0]], "nearest_image_Å": 12.3}, "run_times": ["r²SCAN relaxation in VASP, with core levels and a triplet's single point, 2 runs (160 to 161 atoms): 325 to 731 s each on 16 vCPUs (AMD EPYC).", "r²SCAN relaxation of the perfect cell in VASP, with core levels and Bader charges (160 atoms): 369 s on 16 vCPUs (AMD EPYC).", "r²SCAN single point in VASP, and its Bader charges in critic2, 3 runs (160 to 161 atoms): 135 to 228 s each on 16 vCPUs (AMD EPYC).", "r²SCAN single points without a core hole and with each, in VASP, from a semilocal warm-up, 3 runs (160 to 161 atoms): 752 to 1,103 s each on 16 vCPUs (AMD EPYC, Intel Xeon).", "HSE06 single point without a core hole, in VASP, from a semilocal warm-up, 3 runs (160 to 161 atoms): 475 to 671 s each on 16 vCPUs (AMD EPYC).", "HSE06 single point with a core hole, in VASP, from a semilocal warm-up, 6 runs (160 to 161 atoms): 594 to 891 s each on 16 vCPUs (AMD EPYC, Intel Xeon).", "PBEsol single points without a core hole and with each, in VASP, from a semilocal warm-up, 3 runs (160 to 161 atoms): 136 to 402 s each on 16 vCPUs (AMD EPYC).", "PBEsol single point without a core hole, in VASP, from a semilocal warm-up (160 atoms): 72 s on 16 vCPUs (AMD EPYC)."]}